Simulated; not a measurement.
{"formula": "V2FeGe", "space_group": "Ama2", "property": "magnetic ground state among collinear orders", "method": {"name": "r²SCAN", "program": "dft", "known_error": "On metals of V to Ni other than oxides and halides in our tests, it told rightly whether a magnet has a net moment or is an antiferromagnet in 82 of 96, made strong magnets' net moments 14% too large on average, and gave moments to 13 of 22 that have no magnetic order. Its competing phases and elements may have used one too. Put on one zero, their energies agreed within 0.13 meV per atom in nine of ten, but about one magnetic run in fifty ended in another state."}, "notes": ["The moments are spins alone, and a site's is that within a sphere whose radius is about 0.4 of its atom's shortest bond.", "A label such as V1 counts that element's sites, in the structure's order.", "r²SCAN puts the magnetic metals Cr, Fe and Co too low in energy beside many of their compounds, so one that has been made can seem unstable, most of all where that element is among its competing phases.", "Plain r²SCAN's moments in the antiferromagnetic metals that we tested were about right where the measured ones are large, but 1 to 2 μB too high where those are about 2 μB or less. Plain r²SCAN also gives moments, small or large, to many metals that have no magnetic order."], "caution": "Some of these results are doubtful; see the notes after them.", "structure": {"cell": {"a": 4.634, "b": 6.624, "c": 6.631}, "sites": [["V", "4a", 0, 0, 0], ["V", "4b", 0.25, 0.1194, 0.3711], ["Fe", "4b", 0.25, 0.3725, 0.1153], ["Ge", "4b", 0.25, 0.2452, 0.7449]], "relaxed_in": "r²SCAN", "starting_structure": "a calculated one from the Materials Project"}, "values": {"magnetic_order": "antiferromagnetic", "kind_of_order_is_decided_in_this_method": true, "net_moment_μB_per_formula_unit": 0.0, "site_moments_μB": {"V1": [0.09, -0.09], "V2": [0.28, -0.28], "Fe": [2.11, -2.11]}, "list_of_orders": [{"order": "the ground state's order (spins opposed in all of the Fe–V2 pairs at 2.32 Å, none at 2.37 Å and none of the V2–V2 pairs at 2.80 Å)", "energy_meV_per_magnetic_atom": -34}, {"order": "parallel spins on Fe with V2 opposed (0.5 μB on V)", "energy_meV_per_magnetic_atom": 0}, {"order": "spins opposed in all of the Fe–V2 pairs at 2.32 Å, none at 2.37 Å and all of the V2–V2 pairs at 2.80 Å", "energy_meV_per_magnetic_atom": 54}]}, "ground_state": {"method": "r²SCAN", "program": "dft", "energy_above_hull_meV_per_atom": 70}, "notes_on_the_results": {"notes": ["By their coarse meshes of k-points, the list's energies can be several meV off.", "Spins are parallel out to 2.87 Å, and opposed in all of the Fe–Fe pairs at 4.36 Å and in none at 4.63 Å. The spins form alternating (001) layers, 3.3 Å apart.", "This is the lowest state found from 19 collinear starts. The list's distances and energies, per Fe, are from rougher runs with fewer k-points, on the structure relaxed from parallel spins. With the two compared states relaxed and with the full k-points, this state lies 36 meV per Fe below the state whose large Fe spins are parallel. The list leaves out further states, from +112 up."]}}